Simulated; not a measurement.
{"formula": "Sc3Co2Sn4", "space_group": "C2/m", "property": "Bader charges", "method": {"name": "r²SCAN, with Bader's analysis of the density", "program": "our DFT code", "known_error": "In our tests on over 100 crystals, our DFT code's and VASP's mean charges of an element differed by 0.01 e in the median, and by about 0.3 e at most, in perchlorates, where our DFT code's match a calculation with all the electrons."}, "notes": ["Sites are numbered by element in the order of the structure's list, and are given only where an element's atoms differ by 0.05 e or more.", "A Bader charge is not an oxidation state: in a salt it's usually smaller, and in an alloy it also counts how the atoms share the space.", "Our own script averages the atoms' charges, and gives any maximum of the density on a bond between two like atoms of a non-metal or metalloid to those atoms.", "Electrons between the atoms, as in an electride, count as an atom's unless the density has a maximum there.", "The values leave out spin–orbit coupling.", "The remaining notes are on the crystal's structure and ground state.", "r²SCAN puts the magnetic metals Cr, Fe and Co too low in energy beside many of their compounds, so one that has been made can seem unstable, most of all where that element is among its competing phases.", "r²SCAN can give a metal moments that are too large, or that the real one lacks, and can choose the wrong order."], "caution": "The crystal's structure or ground state is in some doubt; see the notes after the results.", "structure": {"cell": {"a": 10.803, "b": 4.341, "c": 8.307, "beta": 109.35}, "sites": [["Sc", "2a", 0, 0, 0], ["Sc", "4i", 0.3582, 0, 0.3234], ["Co", "4i", 0.3038, 0, 0.6197], ["Sn", "4i", 0.0769, 0, 0.382], ["Sn", "4i", 0.3028, 0, 0.9246]], "relaxed_in": "r²SCAN", "starting_structure": "a calculated one from the Alexandria database"}, "values": {"mean_charges_e": {"Sc": 1.48, "Co": -0.55, "Sn": -0.83}, "charges_of_unlike_sites_e": {"Sc1": 1.43, "Sc2": 1.5, "Sn1": -0.73, "Sn2": -0.93}, "mean_basin_volumes_Å3": {"Sc": 12.6, "Co": 16.1, "Sn": 28.5}}, "ground_state": {"method": "r²SCAN", "program": "our DFT code", "energy_above_hull_meV_per_atom": 58, "magnetic_order": "antiferromagnetic"}, "notes_on_the_results": {"notes": ["The remaining notes are on the crystal's structure and ground state.", "In its magnetic order, a distortion shifts atoms by up to 0.01 Å, which is averaged out in the structure that is given."]}, "run_times": {"this_property": ["Our DFT code, r²SCAN single point with Bader charges (18 atoms, 288 k-points, spin-polarised): 4.0 min on 16 vCPUs (AMD EPYC)."]}}